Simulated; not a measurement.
{"formula": "Ba8SrAu5", "space_group": "C2/m", "property": "plasma frequency and Fermi velocity", "method": {"name": "r²SCAN", "program": "The DFT code and BoltzTraP2 26.3.1", "known_error": "In our tests on 28 metals, its plasma frequencies missed the measured ones by 13% in the median and were mostly too high, most of all in the magnets Fe and FeSn, at 1.7 and 2.6 times the measured."}, "notes": ["BoltzTraP2 interpolated the bands from 5880 irreducible k-points. The sums over the Fermi surface are at 300 K, without spin–orbit coupling. The plasma frequency is Drude's, unscreened. All electrons are taken to have one mean free path λ, which isn't calculated. Correlations that make electrons heavier are left out.", "These are the figures of the magnetic order that is given, and can change much with that order."], "caution": "The crystal's structure or ground state is in some doubt; see the notes after the results.", "values": {"plasma_frequency_eV": 1.85, "rms_fermi_velocity_1e5_m_per_s": 3.02, "resistivity_times_mean_free_path_1e-16_ohm_m2": 46.1, "lowest_plasma_frequency_eV": 1.76, "highest_plasma_frequency_eV": 1.95, "resistivity_times_mean_free_path_along_best_axis_1e-16_ohm_m2": 41.8, "resistivity_times_mean_free_path_along_worst_axis_1e-16_ohm_m2": 49.3, "spin_polarisation_of_current_percent": -4}, "structure": {"cell": {"a": 24.367, "b": 4.724, "c": 11.792, "beta": 103.62}, "sites": [["Ba", "4i", 0.0737, 0, 0.6595], ["Ba", "4i", 0.2611, 0, 0.3392], ["Ba", "4i", 0.3294, 0, 0.0079], ["Ba", "4i", 0.4084, 0, 0.6625], ["Sr", "2a", 0, 0, 0], ["Au", "2d", 0, 0.5, 0.5], ["Au", "4i", 0.1649, 0, 0.4942], ["Au", "4i", 0.2037, 0, 0.8287]], "relaxed_in": "r²SCAN", "starting_structure": "a calculated one from the Alexandria database"}, "ground_state": {"method": "r²SCAN", "program": "dft", "energy_above_hull_meV_per_atom": 34, "magnetic_order": "ferromagnetic", "kind_of_order_is_decided_in_this_method": false}, "notes_on_the_results": {"notes": ["The plasma frequency is 1.95 eV at 2° from c, 1.83 at 2° from the normal to the bc plane and 1.76 along b, with a root mean square of 1.85.", "The resistivity times λ is 41.8 × 10⁻¹⁶ Ω m² at 5° from c, 48.1 at 5° from the normal to the bc plane and 49.3 along b, with a harmonic mean of 46.1.", "The mean plasma frequency is 1.28 eV for the majority spin and 1.33 eV for the minority spin, which add in squares. In these sums the two spins have 0.33 and 0.35 states per eV and atom, with root-mean-square velocities of 3.01 and 3.04 × 10⁵ m/s. With one relaxation time, the current's spin polarisation is 4%, in favour of the minority spin.", "The remaining notes are on the crystal's structure and ground state.", "The magnetic order is undecided, since no order with opposed spins was tried. DFT often gives a metal weak moments that the real one lacks, so this one's may not be real."]}, "run_times": {"this_property": ["r²SCAN single point with band energies, 26 runs (14 atoms, 150 k-points, spin-polarised): from 1.8 min (bands at 43 k-points) to 12 min (bands at 320 k-points) on 16 vCPUs, summing to 2.2 h.", "BoltzTraP2, band interpolation and Boltzmann transport, 5 runs (14 atoms, 16 bands): from 3 s (43 irreducible k-points) to 18 s (1,968 irreducible k-points) on 4 vCPUs, summing to 36 s.", "BoltzTraP2, band interpolation and Boltzmann transport (14 atoms, 16 bands, 5,880 irreducible k-points): 2.2 min on 32 vCPUs (AMD EPYC).", "Together these used 36 vCPU-hours."]}}